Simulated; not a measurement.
{"formula": "Ba2CaTeO6", "space_group": "Fm-3m", "property": "electric field gradients and quadrupole couplings", "method": {"name": "r²SCAN", "program": "our DFT code", "known_error": "In our tests on 74 crystals, 83 quadrupole couplings of various elements lay typically 10% from the measured ones, and within 25% four times in five, though small ones can be far off."}, "notes": ["The gradients are for atoms at rest. Vzz is the tensor's principal value of largest size. A coupling is the size of eQVzz/h, for the isotope's tabulated quadrupole moment Q (Stone, IAEA, INDC(NDS)-0833, 2021).", "Spin–orbit coupling is left out, which can move the gradients at and beside Te. In our tests it moved some heavy elements' by next to nothing, and Bi's in Bi₂Se₃ by over half.", "The remaining notes are on the crystal's structure and ground state.", "The gap in r²SCAN is typically 20 to 30% too narrow, by our tests."], "structure": {"cell": {"a": 8.41}, "sites": [["Ba", "8c", 0.25, 0.25, 0.25], ["Ca", "4a", 0, 0, 0], ["Te", "4b", 0.5, 0.5, 0.5], ["O", "24e", 0.2705, 0, 0]], "relaxed_in": "r²SCAN", "starting_structure": "a calculated one from the Open Quantum Materials Database"}, "values": {"sites": {"Ba": {"Vzz_1e21_V_per_m2": 0.0}, "Ca": {"Vzz_1e21_V_per_m2": 0.0}, "Te": {"Vzz_1e21_V_per_m2": 0.0}, "O": {"Vzz_1e21_V_per_m2": 9.6, "asymmetry": 0.0, "Vzz_axis": "along ⟨100⟩ (towards a neighbouring Te)", "isotope": "17O", "quadrupole_coupling_size_MHz": 5.94, "highest_NQR_line_MHz": 1.78}}}, "ground_state": {"method": "r²SCAN", "program": "our DFT code", "energy_above_hull_meV_per_atom": 0, "magnetic_order": "none"}, "repeats": [{"of": "a calculation of field gradients", "report": ["Electric field gradients at O, by VASP in r²SCAN, for the crystal at rest. Vzz is the tensor's principal value of largest size, in 10²¹ V/m², and η its asymmetry. C_Q is the size of eQVzz/h, for ¹⁷O, which has spin 5/2 and Q = −25.6 mb. Every atom is held where it was in our DFT code's calculation of the field gradients.", "O: Vzz = +9.93 along ⟨100⟩ (towards a neighbouring Te) and η = 0, so ¹⁷O has C_Q = 6.15 MHz and its highest NQR line at 1.84 MHz.", "Among this site's atoms, Vzz lies along 3 different directions.", "Vzz at other sites: Ba 0 by symmetry, Ca 0 by symmetry, Te 0 by symmetry.", "Spin–orbit coupling is left out, which can move the gradients at and beside Te.", "In our tests in r²SCAN, gradients of over 10²¹ V/m² differed between the two codes by 2.5% in the median, and by 14% or more at one site in ten.", "The number of sites follows from the structure, which the repeat holds, so it isn't checked."]}], "notes_on_the_results": {"notes": ["Among the atoms of O, Vzz lies along 3 different directions.", "By Löwdin's projections, O's p orbital along the axis of Vzz holds 1.51 electrons, and the two across it 1.77 each on average. These counts move charge from anions to cations, so they compare only between sites with like neighbours, and to about 0.03 electron. In our tests such counts followed large changes of a gradient, but not always those of about 10%.", "The remaining notes are on the crystal's structure and ground state.", "The crystal's relaxation began in space group C2/m with 10 atoms in the primitive cell, and ended within 0.03 Å of the higher symmetry of space group Fm-3m."]}, "run_times": {"this_property": ["Our DFT code, r²SCAN single point with electric field gradients (10 atoms, 294 k-points): 13 s on 4 vCPUs (AMD EPYC).", "Our DFT code, r²SCAN single point (10 atoms, 294 k-points): 21 s on 4 vCPUs (AMD EPYC).", "Together these used 2.3 vCPU-minutes."]}}